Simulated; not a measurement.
{"formula": "KAg2PS4", "space_group": "I-42m", "property": "relaxed structure and ground state", "method": {"name": "AM05", "program": "VASP 6.6.1", "in_general": "The crystal is relaxed with density functional theory in VASP, a plane-wave PAW code, using AM05, a GGA functional, with spin. DFT starts from a learned potential's guess (PET-MAD or PET-OMat) where that lies near the starting structure, and from the starting structure too where the guess goes far. A few collinear magnetic orders are tried wherever a moment survives, and the relaxation keeps the starting symmetry unless such an order lowers it. All this is at 0 K, for perfectly ordered crystals, without zero-point energy, spin–orbit coupling, a Hubbard U or long-range dispersion forces. VASP gives the energies, forces and stresses, and our own optimiser moves the atoms and the cell, with the stress corrected for the finite cutoff."}, "values": {"volume_Å3_per_atom": 22.38, "density_g_per_cm3": 3.84, "band_gap_eV": 1.34, "least_direct_gap_eV": 1.95, "magnetic_order": "none"}, "structure": {"cell": {"a": 6.495, "c": 8.488}, "sites": [["K", "2a", 0, 0, 0], ["Ag", "4d", 0, 0.5, 0.25], ["P", "2b", 0, 0, 0.5], ["S", "8i", 0.1842, 0.1842, 0.3617]], "relaxed_in": "AM05", "starting_structure": "a measured one from the Crystallography Open Database", "before_relaxation": {"space_group": "I-42m", "cell": {"a": 6.647, "c": 8.169}, "sites": [["K", "2a", 0, 0, 0], ["Ag", "4d", 0, 0.5, 0.25], ["P", "2b", 0, 0, 0.5], ["S", "8i", 0.1813, 0.1813, 0.3602]]}}, "measured": ["Measured at an unlisted temperature: a = 6.647 Å and c = 8.169 Å (Wu and Bensch, Journal of Solid State Chemistry, 2008; COD 1509658). The relaxed volume is 0.8% smaller. In the measured cell, the relaxed fractional coordinates put every atom within 0.03 Å of its measured place."], "notes_on_the_results": {"notes": ["Relaxed KAg₂PS₄: space group I-42m, 8 atoms in the primitive cell, 22.38 Å³ per atom, 3.84 g/cm³", "Neighbours: K has 8 S (4 at 3.13 and 4 at 3.51 Å) [distorted KS₈ triangular dodecahedron]. Ag has 4 S at 2.56 Å [AgS₄, with angles of 98 and 136°]. P has 4 S at 2.06 Å. S has 1 P at 2.06 Å, 2 Ag at 2.56 Å and 2 K at 3.13 and 3.51 Å. The shortest K–Ag distance is 3.88 Å.", "Elemental S couldn't be calculated in AM05, so there is no formation energy.", "Magnetism: no moments survive from a start with parallel spins.", "Band gap (AM05): 1.34 eV, indirect, from the zone-boundary point k = (0, 0, 1) to Γ. The least direct gap is 1.95 eV, at the zone-boundary point k = (0, 0, 1). Here k is in the reciprocal axes of the conventional cell."]}, "run_times": {"this_calculation": ["VASP, AM05 single point, 2 runs (8 atoms): 27 s (3×3×3 k-mesh, spin-polarised, light settings) and 31 s (5×5×5 k-mesh) on 16 vCPUs.", "The learned potential PET-OMat, finite-difference Hessian to precondition DFT's relaxation (8 atoms): 10 s on 4 vCPUs (AMD EPYC).", "VASP, AM05 relaxation (8 atoms, 3×3×3 k-mesh, 4 steps): 53 s on 16 vCPUs (Intel Xeon).", "VASP, AM05 single point with band energies (8 atoms, 75 k-points, bands at 79 k-points): 71 s on 16 vCPUs (Intel Xeon).", "Together these used 49 vCPU-minutes."]}}